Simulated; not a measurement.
{"formula": "Ag4HfTe4", "space_group": "I-42m", "property": "relaxed structure and formation energy", "method": {"name": "r²SCAN+rVV10", "program": "dft", "known_error": "On compounds with a large volume per atom in our tests, it missed measured formation enthalpies by 0.06 eV per atom and volumes by 1.7% on average. Its competing phases and elements may have used any of our builds. Put on one zero, their energies agreed within 0.13 meV per atom in nine of ten, but about one magnetic run in fifty ended in another state."}, "notes": ["A learned potential took the relaxation's first steps, and DFT finished it. No distortion of lower symmetry was looked for, except any that an order of spins or orbitals brings, so the crystal may be unstable against one.", "The values with spin–orbit coupling rest on a further run, with no atom moved. All the others leave it out.", "The hull is built from a list of measured and predicted phases of these elements, in the same method. Most of those were relaxed by a learned potential and then loosely by DFT, which in a few left the potential's cell as it was.", "In our tests the cohesive energies of 22 transition metals missed by 0.4 eV per atom on average, and a compound carries its elements' errors in proportion.", "A label such as Ag1 counts that element's sites, in the structure's order.", "The formation energy is relative to fcc Ag, hcp Hf and trigonal Te.", "Our list of phases has no other structure of this formula, so none was compared.", "r²SCAN+rVV10 puts Cu's and Ag's filled d levels too high, so such a compound's gap is typically 0.6 to 1.1 eV too narrow, and can close.", "With spin–orbit coupling a gap in r²SCAN+rVV10 is usually too narrow, so it needn't be nearer the real one than the gap without."], "structure": {"cell": {"a": 6.438, "c": 12.875}, "sites": [["Ag", "4c", 0, 0.5, 0], ["Ag", "4e", 0, 0, 0.2443], ["Hf", "2a", 0, 0, 0], ["Te", "8i", 0.2494, 0.2494, 0.1236]], "relaxed_in": "r²SCAN+rVV10", "before_relaxation": {"source": "a calculated one from the Alexandria database", "space_group": "I-42m", "cell": {"a": 6.526, "c": 13.088}, "sites": [["Ag", "4c", 0, 0.5, 0], ["Ag", "4e", 0, 0, 0.2429], ["Hf", "2a", 0, 0, 0], ["Te", "8i", 0.248, 0.248, 0.1227]]}}, "values": {"formation_energy_eV_per_atom": -0.321, "energy_above_hull_meV_per_atom": 60, "cohesive_energy_eV_per_atom": 3.59, "band_gap_eV": 1.85, "gap_is_direct": false, "least_direct_gap_eV": 2.01, "density_g_per_cm3": 6.97, "volume_Å3_per_atom": 29.64, "magnetic_order": "none", "formation_energy_with_spin_orbit_eV_per_atom": -0.314, "band_gap_with_spin_orbit_eV": 1.73, "least_direct_gap_with_spin_orbit_eV": 1.93, "dimensions_of_bonding": 3, "is_polar": false, "nearest_neighbours_Å": {"Ag–Te": 2.75, "Hf–Te": 2.77}, "neighbours": {"Ag1": "4 Te at 2.78 Å and 2 Hf at 3.22 Å [AgTe₄ tetrahedron]", "Ag2": "4 Te (2 at 2.75 and 2 at 2.85 Å) and 1 Hf at 3.15 Å [AgTe₄ tetrahedron]", "Hf": "4 Te at 2.77 Å and 6 Ag (2 at 3.15 and 4 at 3.22 Å) [HfTe₄ tetrahedron]", "Te": "4 Ag (1 at 2.75, 2 at 2.78 and 1 at 2.85 Å) and 1 Hf at 2.77 Å"}, "lowest_mixture_of_other_formulas": [{"formula": "Ag2Te", "space_group": "P2_1/c", "share_of_atoms": 0.667, "formation_energy_eV_per_atom": -0.081, "structure_is_from": "the Materials Project"}, {"formula": "HfTe2", "space_group": "P-3m1", "share_of_atoms": 0.333, "formation_energy_eV_per_atom": -0.981, "structure_is_from": "the Materials Project"}], "energy_above_that_mixture_meV_per_atom": 60}, "notes_on_the_results": {"notes": ["Through its 4 Te, Ag1 shares edges with 2 Hf, and corners with 12 Ag (Ag–Te–Ag 109 to 110°). Through its 4 Te, Ag2 shares an edge with 1 Hf, and corners with 12 Ag (Ag–Te–Ag 109 to 110°) and 2 Hf. Through its 4 Te, Hf shares edges with 6 Ag, and corners with 4 Ag.", "The relaxed crystal is itself among the listed phases, one from Alexandria.", "No moments survive from a start with parallel spins.", "The band gap is indirect, from a point near k = (0.45, 0.45, 0) to a point near k = (0, 0, 0.33). The least direct gap lies at Γ. Here k is in the reciprocal axes of the conventional cell."]}, "run_times": {"relaxation_and_ground_state": ["The learned potential PET-MAD, first guess at the structure, which DFT may not use (9 atoms): 11 s on 4 vCPUs (AMD EPYC).", "r²SCAN+rVV10 single point, 3 runs (9 atoms): from 7 s (3×3×3 k-mesh) to 16 s (32 k-points, spin-polarised) on 4 vCPUs (AMD EPYC), summing to 38 s.", "r²SCAN+rVV10 relaxation (9 atoms, 32 k-points, 5 steps): 17 s on 4 vCPUs (AMD EPYC).", "r²SCAN+rVV10 single point with band energies, 3 runs (9 atoms, 32 k-points): from 8 s (bands at 6 k-points) to 19 s (bands at 37 k-points) on 4 vCPUs (AMD EPYC), summing to 45 s.", "r²SCAN+rVV10+SOC single point with band energies, 2 runs (9 atoms, 3×3×3 k-mesh): 17 s (bands at 10 k-points) and 17 s (with a search for the band edges over many further k-points) on 16 vCPUs (AMD EPYC).", "Together these used 16 vCPU-minutes."]}}